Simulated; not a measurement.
{"formula": "Ba3Gd4O9", "space_group": "R3", "property": "surface energy and band edges", "of": {"face": "(0 1 -1 2)", "terminations": ["BaO, with O at 0.65 Å beneath it as cut", "O, with Ba at 0.21 Å, GdO at 0.94 Å, GdO at 1.51 Å and O at 1.66 Å beneath it as cut"]}, "method": {"name": "r²SCAN on a slab", "program": "dft"}, "notes": ["The slab's two sides differ, so its energy and stress are their means, and any pair of numbers is in the order of the terminations.", "The slab is bare and stoichiometric. A learned potential (PET-OMat, with Tb for Gd) chose its cut.", "The remaining notes are on the crystal's structure and ground state.", "The gap in r²SCAN is typically 20 to 30% too narrow, by our tests.", "r²SCAN can choose the wrong magnetic order, or give one to a crystal that really has none."], "caution": "Some of these results are doubtful; see the notes after them.", "values": {"mean_surface_energy_J_per_m2": null, "ionisation_energy_eV": null, "electron_affinity_eV": null}, "structure": {"cell": {"a": 6.165, "c": 25.827}, "sites": [["Ba", "3a", 0, 0, 0], ["Ba", "3a", 0, 0, 0.1676], ["Ba", "3a", 0, 0, 0.5784], ["Gd", "3a", 0, 0, 0.3024], ["Gd", "3a", 0, 0, 0.4282], ["Gd", "3a", 0, 0, 0.7397], ["Gd", "3a", 0, 0, 0.8661], ["O", "9b", 0.0151, 0.4304, 0.0289], ["O", "9b", 0.0939, 0.759, 0.9174], ["O", "9b", 0.1023, 0.3449, 0.4747]], "relaxed_in": "r²SCAN", "starting_structure": "a calculated one from the Open Quantum Materials Database", "slab": {"atoms": 80, "thickness_A": 24.7, "surface_cell": {"a": 6.17, "b": 9.32, "gamma": 90.0}}}, "ground_state": {"method": "r²SCAN", "program": "dft", "energy_above_hull_meV_per_atom": 33, "magnetic_order": "ferrimagnetic", "kind_of_order_is_decided_in_this_method": false}, "notes_on_the_results": {"notes": ["As cut, the slab has an electric field inside, from a polar cut or from charge that passes between its sides, and it wasn't relaxed. Another termination of this face needn't have one. Such a field tilts a slab's levels, and makes its energy depend on its thickness. So its figures are unreliable, and none is given as a value.", "The cut breaks 10.4 Ba–O (2.63 to 3.28 Å) and 5.2 Gd–O (2.23 to 2.27 Å) bonds per nm², besides 5.2 Ba–O (3.54 to 3.64 Å) contacts, for the two new faces together.", "The remaining notes are on the crystal's structure and ground state.", "The magnetic order is undecided, since the lowest states are too close to rank with confidence. Its opposed Gd moments are equal, as in an antiferromagnet, and it counts as ferrimagnetic only because no symmetry relates their sites."], "on_the_method": {"known_error": "None applies, since it gives no value."}}, "run_times": {"this_property": ["The learned potential PET-OMat, first guess at the structure, which DFT may not use (16 atoms): 13 s on 4 vCPUs (AMD EPYC).", "The learned potential PET-OMat, screening and relaxations of candidate slabs, 4 runs (at most 96 atoms): from 70 s (1 face) to 5.0 min (14 faces) on 16 vCPUs, summing to 10 min.", "r²SCAN single point, 16 runs (spin-polarised): from 39 s (48 atoms, 4 k-points, cell with vacuum) to 17 min (64 atoms, 30 k-points, cell with vacuum) on 16 vCPUs (Intel Xeon), summing to 83 min.", "r²SCAN single point, 3 runs (16 atoms, spin-polarised): from 77 s (48 k-points) to 1.7 min (60 k-points) on 4 vCPUs (Intel Xeon), summing to 4.6 min.", "r²SCAN single point, 4 runs (spin-polarised, cell with vacuum): from 13 min (80 atoms, 45 k-points) to 29 min (96 atoms, 30 k-points) on 32 vCPUs (Intel Xeon), summing to 73 min.", "r²SCAN single point, unfinished (48 atoms, 16 k-points, spin-polarised, cell with vacuum): 5.0 h on 16 vCPUs (Intel Xeon).", "r²SCAN relaxation in a fixed cell, 7 runs (spin-polarised, cell with vacuum): from 2.0 min (48 atoms, 6 k-points, 9 steps) to 15 min (96 atoms, 12 k-points, 7 steps) on 16 vCPUs (Intel Xeon), summing to 43 min.", "HSE06 single point with band energies (16 atoms, 25 k-points, bands at 3 k-points, spin-polarised): 91 s on 16 vCPUs (Intel Xeon).", "r²SCAN single point with band energies, 2 runs (16 atoms, bands at 1 k-point, spin-polarised): 27 s (25 k-points) and 29 s (32 k-points) on 4 vCPUs (Intel Xeon).", "r²SCAN single point with band energies, 2 runs (80 atoms, 8 k-points, bands at 17 k-points, spin-polarised, cell with vacuum): 7.8 to 8.9 min each on 16 vCPUs (Intel Xeon).", "HSE06 single point, 2 runs (spin-polarised, cell with vacuum): 3.6 min (48 atoms, 4 k-points) and 28 min (64 atoms, 6 k-points) on 16 vCPUs (Intel Xeon).", "Together these used 169 vCPU-hours.", "These runs were for 7 cuts of its faces together."]}}